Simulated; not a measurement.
{"formula": "Ca2Pt3AuZn4", "space_group": "P-4m2", "property": "Mössbauer parameters", "of": {"nucleus": "197Au"}, "method": {"name": "r²SCAN", "program": "dft", "known_error": "Those of linear gold(I) were 11 to 38% too small, and those of square-planar gold(III) up to 1.9 mm/s off, most of all where the measured one is near zero."}, "notes": ["Spin–orbit coupling is left out, which can move the gradients at and beside Pt and Au. In our tests it moved some heavy elements' by next to nothing, and Bi's in Bi₂Se₃ by over half.", "The line was fitted to shifts from −1.47 to +2.45 mm/s, so one outside that range may be further off."], "values": {"sites": {"Au": {"isomer_shift_mm_per_s": null, "quadrupole_splitting_mm_per_s": 2.24, "Vzz_1e21_V_per_m2": 21.1, "asymmetry": 0, "Vzz_axis": "along c"}}}, "structure": {"cell": {"a": 4.087, "c": 11.11}, "sites": [["Ca", "2g", 0, 0.5, 0.2563], ["Pt", "1a", 0, 0, 0], ["Pt", "2g", 0, 0.5, 0.6383], ["Au", "1b", 0.5, 0.5, 0], ["Zn", "1c", 0.5, 0.5, 0.5], ["Zn", "1d", 0, 0, 0.5], ["Zn", "2g", 0, 0.5, 0.8599]], "relaxed_in": "r²SCAN", "starting_structure": "a calculated one from the Alexandria database"}, "ground_state": {"method": "r²SCAN", "program": "dft", "energy_above_hull_meV_per_atom": 48, "magnetic_order": "none"}, "notes_on_the_results": {"notes": ["The parameters are for atoms at rest. Velocities are for the γ ray of 77.3 keV. The splitting has the sign of eQVzz, for the ground level's tabulated quadrupole moment Q of +547 mb (Stone, IAEA, INDC(NDS)-0833, 2021).", "At Au the isomer shift comes out as +2.69 mm/s.", "By Löwdin's projections in the DFT code, Au's d orbitals hold 9.72 electrons, and dxy + dx²−y² − (dxz + dyz)/2 − dz² is −0.03, with z along the axis of Vzz. These counts move charge from anions to cations, so they compare only between sites with like neighbours, and to about 0.03 electron. A positive imbalance makes Vzz more positive, but uneven p orbitals, which aren't counted, often outweigh it.", "The isomer shift is against a source in Pt, from the density at the nucleus by a straight line that is fitted to the measured shifts of 12 sites. It misses those by nearly a fifth of their range, so the shift isn't given as a value."]}, "run_times": {"this_property": ["r²SCAN single point with electric field gradients (10 atoms, 2,000 k-points): 4.3 min on 4 vCPUs (Intel Xeon).", "r²SCAN single point with electric field gradients on a coarser k-mesh as a check (10 atoms, 968 k-points): 40 s on 4 vCPUs (Intel Xeon).", "r²SCAN single point (10 atoms, 432 k-points): 31 s on 4 vCPUs (AMD EPYC).", "Together these used 22 vCPU-minutes."]}}